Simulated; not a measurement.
{"formula": "Y3Pt2Au", "space_group": "Cmmm", "property": "Mössbauer parameters", "of": {"nucleus": "197Au"}, "method": {"name": "r²SCAN", "program": "dft", "known_error": "Those of linear gold(I) were 11 to 38% too small, and those of square-planar gold(III) up to 1.9 mm/s off, most of all where the measured one is near zero."}, "notes": ["Spin–orbit coupling is left out, which can move the gradients at and beside Pt and Au. In our tests it moved some heavy elements' by next to nothing, and Bi's in Bi₂Se₃ by over half.", "The line was fitted to shifts from −1.47 to +2.45 mm/s, so one outside that range may be further off."], "values": {"sites": {"Au": {"isomer_shift_mm_per_s": null, "quadrupole_splitting_mm_per_s": -0.41, "Vzz_1e21_V_per_m2": -3.5, "asymmetry": 0.77, "Vzz_axis": "along c"}}}, "structure": {"cell": {"a": 4.982, "b": 14.874, "c": 3.519}, "sites": [["Y", "2a", 0, 0, 0], ["Y", "4i", 0, 0.3287, 0], ["Pt", "4j", 0, 0.1645, 0.5], ["Au", "2c", 0.5, 0, 0.5]], "relaxed_in": "r²SCAN", "starting_structure": "a calculated one from the Alexandria database"}, "ground_state": {"method": "r²SCAN", "program": "dft", "energy_above_hull_meV_per_atom": 72, "magnetic_order": "none"}, "notes_on_the_results": {"notes": ["The parameters are for atoms at rest. Velocities are for the γ ray of 77.3 keV. The splitting has the sign of eQVzz, for the ground level's tabulated quadrupole moment Q of +547 mb (Stone, IAEA, INDC(NDS)-0833, 2021).", "At Au the isomer shift comes out as +6.20 mm/s.", "At Au, a coarser mesh of k-points changes the quadrupole splitting by 0.06 mm/s.", "By Löwdin's projections in the DFT code, Au's d orbitals hold 9.60 electrons, and dxy + dx²−y² − (dxz + dyz)/2 − dz² is 0.00, with z along the axis of Vzz. These counts move charge from anions to cations, so they compare only between sites with like neighbours, and to about 0.03 electron. A positive imbalance makes Vzz more positive, but uneven p orbitals, which aren't counted, often outweigh it.", "The isomer shift is against a source in Pt, from the density at the nucleus by a straight line that is fitted to the measured shifts of 12 sites. It misses those by nearly a fifth of their range, so the shift isn't given as a value."]}, "run_times": {"this_property": ["r²SCAN single point with electric field gradients (6 atoms, 3,072 k-points): 48 s on 4 vCPUs (Intel Xeon).", "r²SCAN single point with electric field gradients on a coarser k-mesh as a check (6 atoms, 1,404 k-points): 50 s on 4 vCPUs (Intel Xeon).", "r²SCAN single point (6 atoms, 672 k-points): 46 s on 4 vCPUs (Intel Xeon).", "Together these used 9.6 vCPU-minutes."]}}